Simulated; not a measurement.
{"formula": "HfCo2Cu", "space_group": "P4/mmm", "property": "electric field gradients and quadrupole couplings", "method": {"name": "r²SCAN", "program": "dft", "known_error": "In our tests on 74 crystals, none a known magnet or with a U, 83 quadrupole couplings lay typically 10% from the measured ones, but small ones can be far off, and in four salts with nearly degenerate d orbitals Fe's Mössbauer splittings were mostly 1.6 to 3 times too large."}, "notes": ["The gradients are for atoms at rest. Vzz is the tensor's principal value of largest size. A coupling is the size of eQVzz/h, for the isotope's tabulated quadrupole moment Q (Stone, IAEA, INDC(NDS)-0833, 2021).", "Spin–orbit coupling is left out, which can move the gradients at and beside Hf. In our tests it moved some heavy elements' by next to nothing, and Bi's in Bi₂Se₃ by over half.", "The gradients are those of the magnetic state, whose order, uneven filling of the orbitals or slight distortion can give a site a gradient or an asymmetry that the structure's symmetry forbids. Where it makes a site's atoms differ, the largest is given. An NQR line leaves out the hyperfine field of that order, which would split it.", "The remaining notes are on the crystal's structure and ground state.", "r²SCAN puts the magnetic metals Cr, Fe and Co too low in energy beside many of their compounds, so one that has been made can seem unstable, most of all where that element is among its competing phases.", "r²SCAN can give a metal moments that are too large, or that the real one lacks, and can choose the wrong order."], "caution": "Some of these results are doubtful; see the notes after them.", "structure": {"cell": {"a": 3.824, "c": 3.508}, "sites": [["Hf", "1a", 0, 0, 0], ["Co", "2e", 0, 0.5, 0.5], ["Cu", "1c", 0.5, 0.5, 0]], "relaxed_in": "r²SCAN", "starting_structure": "a calculated one from the Alexandria database"}, "values": {"sites": {"Hf": {"Vzz_1e21_V_per_m2": -1.03, "asymmetry": 0.0, "isotope": "177Hf", "quadrupole_coupling_size_MHz": 83.5, "highest_NQR_line_MHz": 17.9}, "Co": {"Vzz_1e21_V_per_m2": 2.99, "asymmetry": 0.0, "isotope": "59Co", "quadrupole_coupling_size_MHz": 30.3, "highest_NQR_line_MHz": 6.5}, "Cu": {"Vzz_1e21_V_per_m2": -1.06, "asymmetry": 0.0, "Vzz_axis": "along c", "isotope": "63Cu", "quadrupole_coupling_size_MHz": 5.64, "highest_NQR_line_MHz": 2.82}}}, "ground_state": {"method": "r²SCAN", "program": "dft", "energy_above_hull_meV_per_atom": 159, "magnetic_order": "ferromagnetic"}, "notes_on_the_results": {"notes": ["By Löwdin's projections, Cu's d orbitals hold 9.64 electrons, and dxy + dx²−y² − (dxz + dyz)/2 − dz² is −0.02, with z along the axis of Vzz. These counts move charge from anions to cations, so they compare only between sites with like neighbours, and to about 0.03 electron. A positive imbalance makes Vzz more positive, but uneven p orbitals, which aren't counted, often outweigh it.", "At Hf and Co, a coarser mesh of k-points may change the gradient by up to a quarter, or by 0.04 × 10²¹ V/m² where it is small."]}, "run_times": {"this_property": ["r²SCAN single point with electric field gradients, 2 runs (4 atoms, spin-polarised): 72 s (7,200 k-points) and 3.6 min (19,404 k-points) on 16 vCPUs (Intel Xeon).", "r²SCAN single point (4 atoms, 4,056 k-points, spin-polarised): 3.0 min on 4 vCPUs (Intel Xeon).", "Together these used 88 vCPU-minutes."]}}